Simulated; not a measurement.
{"formula": "TiTaW3", "space_group": "Cm", "property": "electric field gradients and quadrupole couplings", "method": {"name": "r²SCAN", "program": "dft", "known_error": "In our tests on 74 crystals, 83 quadrupole couplings of various elements lay typically 10% from the measured ones, and within 25% four times in five, though small ones can be far off."}, "notes": ["The gradients are for atoms at rest. Vzz is the tensor's principal value of largest size. A coupling is the size of eQVzz/h, for the isotope's tabulated quadrupole moment Q (Stone, IAEA, INDC(NDS)-0833, 2021). A site's number counts its element's sites in the structure's order.", "Spin–orbit coupling is left out, which can move the gradients at and beside Ta and W. In our tests it moved some heavy elements' by next to nothing, and Bi's in Bi₂Se₃ by over half.", "We haven't compared a gradient at W1, W2, W3, W4, W5 and W6 with measurement, so the known error doesn't cover it."], "structure": {"cell": {"a": 13.115, "b": 4.528, "c": 5.54, "beta": 97.91}, "sites": [["Ti", "2a", 0, 0, 0], ["Ti", "2a", 0.3913, 0, 0.7956], ["Ta", "2a", 0.1947, 0, 0.3963], ["Ta", "2a", 0.7945, 0, 0.0961], ["W", "2a", 0.1929, 0, 0.8941], ["W", "2a", 0.4006, 0, 0.2976], ["W", "2a", 0.5912, 0, 0.198], ["W", "2a", 0.5965, 0, 0.7004], ["W", "2a", 0.7971, 0, 0.5969], ["W", "2a", 0.9905, 0, 0.5019]], "relaxed_in": "r²SCAN", "starting_structure": "a calculated one from the Alexandria database"}, "values": {"sites": {"Ti1": {"Vzz_1e21_V_per_m2": -1.45, "asymmetry": 0.51, "Vzz_axis": "at 45° to its shortest bond (to W)", "isotope": "49Ti", "quadrupole_coupling_size_MHz": 8.64, "highest_NQR_line_MHz": 1.8}, "Ti2": {"Vzz_1e21_V_per_m2": -1.69, "asymmetry": 0.64, "Vzz_axis": "at 29° to its shortest bond (to W)", "isotope": "49Ti", "quadrupole_coupling_size_MHz": 10.1, "highest_NQR_line_MHz": 2.07}, "Ta1": {"Vzz_1e21_V_per_m2": -4.81, "asymmetry": 0.25, "isotope": "181Ta", "quadrupole_coupling_size_MHz": 369, "highest_NQR_line_MHz": 78.5}, "Ta2": {"Vzz_1e21_V_per_m2": 8.21, "asymmetry": 0.1, "isotope": "181Ta", "quadrupole_coupling_size_MHz": 630, "highest_NQR_line_MHz": 135}, "W1": {"Vzz_1e21_V_per_m2": 6.51, "asymmetry": 0.71}, "W2": {"Vzz_1e21_V_per_m2": 8.51, "asymmetry": 0.46}, "W3": {"Vzz_1e21_V_per_m2": -9.44, "asymmetry": 0.51}, "W4": {"Vzz_1e21_V_per_m2": 6.57, "asymmetry": 0.17}, "W5": {"Vzz_1e21_V_per_m2": -10.9, "asymmetry": 0.09}, "W6": {"Vzz_1e21_V_per_m2": 10.1, "asymmetry": 0.33}}}, "ground_state": {"method": "r²SCAN", "program": "dft", "energy_above_hull_meV_per_atom": 36, "magnetic_order": "none"}, "notes_on_the_results": {"notes": ["At Ta1, Ta2, W1, W2, W3, W4, W5 and W6, a coarser mesh of k-points may change the gradient by up to a quarter, or by 0.04 × 10²¹ V/m² where it is small."]}, "run_times": {"this_property": ["r²SCAN single point with electric field gradients, 2 runs (10 atoms): 31 s (1,200 k-points) and 59 s (2,700 k-points) on 16 vCPUs (AMD EPYC)."]}}